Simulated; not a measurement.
{"formula": "Zr2CAs", "space_group": "P6_3/mmc", "property": "Bader charges", "method": {"name": "r²SCAN, with Bader's analysis of the density", "program": "our DFT code", "known_error": "In our tests on over 100 crystals, our DFT code's and VASP's mean charges of an element differed by 0.01 e in the median, and by about 0.3 e at most, in perchlorates, where our DFT code's match a calculation with all the electrons."}, "notes": ["A Bader charge is not an oxidation state: in a salt it's usually smaller, and in an alloy it also counts how the atoms share the space.", "Our own script averages the atoms' charges, and gives any maximum of the density on a bond between two like atoms of a non-metal or metalloid to those atoms.", "Electrons between the atoms, as in an electride, count as an atom's unless the density has a maximum there."], "values": {"mean_charges_e": {"Zr": 1.81, "C": -2.16, "As": -1.46}, "mean_basin_volumes_Å3": {"Zr": 13.0, "C": 16.0, "As": 24.1}}, "structure": {"cell": {"a": 3.492, "c": 12.504}, "sites": [["Zr", "4f", "1/3", "2/3", 0.6008], ["C", "2a", 0, 0, 0], ["As", "2c", "1/3", "2/3", 0.25]], "relaxed_in": "r²SCAN", "starting_structure": "a calculated one, made by putting other elements into a structure from the Materials Project or the Crystallography Open Database and relaxing it with the learned potential PET-OMat"}, "ground_state": {"method": "r²SCAN", "program": "our DFT code", "energy_above_hull_meV_per_atom": 29, "magnetic_order": "none"}, "run_times": {"this_property": ["Our DFT code, r²SCAN single point with Bader charges (8 atoms, 784 k-points): 19 s on 4 vCPUs (AMD EPYC)."]}}